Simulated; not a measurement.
{"formula": "CuNiAuO4", "space_group": "Imma", "property": "magnetic ground state among collinear orders", "method": {"name": "r²SCAN+U (U = 3 eV on Cu and 2.4 eV on Ni)", "program": "dft", "known_error": "On oxides and halides with a U in our tests, it told rightly whether a magnet has a net moment or is an antiferromagnet in 158 of 184, missed measured ordered moments by 0.3 μB on average, and gave an order to 10 of 11 that really have none. Its competing phases and elements may have used one too. Put on one zero, their energies agreed within 0.13 meV per atom in nine of ten, but about one magnetic run in fifty ended in another state."}, "notes": ["The moments are spins alone, and a site's is that within a sphere whose radius is about 0.4 of its atom's shortest bond.", "A label such as O1 counts that element's sites, in the structure's order.", "The values with spin–orbit coupling rest on a further run, with no atom moved and the spins started along c. All the others leave it out.", "The polarisation is averaged over about 0.1 eV.", "Moments that are too large can reverse the polarisation's sign, as they do in iron."], "caution": "Some of these results are doubtful; see the notes after them.", "structure": {"cell": {"a": 5.879, "b": 6.249, "c": 8.559}, "sites": [["Cu", "4e", 0, 0.25, 0.6459], ["Ni", "4c", 0.25, 0.25, 0.25], ["Au", "4a", 0, 0, 0], ["O", "8h", 0, 0.0269, 0.2354], ["O", "8i", 0.2316, 0.25, 0.0018]], "relaxed_in": "r²SCAN+U (U = 3 eV on Cu and 2.4 eV on Ni)", "starting_structure": "a calculated one from the Alexandria database"}, "values": {"magnetic_order": "ferromagnetic", "kind_of_order_is_decided_in_this_method": false, "net_moment_μB_per_formula_unit": 1.94, "magnetisation_T": 0.29, "site_moments_μB": {"Cu": -0.05, "Ni": 1.64, "Au": 0.05, "O1": 0.05, "O2": 0.07}, "spin_polarisation_at_fermi_level_percent": 58, "with_spin_orbit": {"sizes_of_spin_moments_μB": {"Ni": 1.65}, "net_spin_moment_μB_per_formula_unit": 1.97}, "without_it_on_the_same_k_points": {"sizes_of_spin_moments_μB": {"Ni": 1.64}, "net_spin_moment_μB_per_formula_unit": 1.98}, "list_of_orders": [{"order": "parallel spins", "energy_meV_per_magnetic_atom": 0}, {"order": "spins opposed in none of the Ni–Ni pairs at 2.94 Å, all at 5.30 Å and none at 6.25 Å", "energy_meV_per_magnetic_atom": 1.5}, {"order": "spins opposed in half of the Ni–Ni pairs at 2.94 Å, half at 5.30 Å and none at 6.25 Å", "energy_meV_per_magnetic_atom": 2.4}, {"order": "spins opposed in none of the Ni–Ni pairs at 2.94 Å, half at 5.30 Å and all at 6.25 Å", "energy_meV_per_magnetic_atom": 2.5}, {"order": "spins opposed in all of the Ni–Ni pairs at 2.94 Å, none at 5.30 Å and none at 6.25 Å", "energy_meV_per_magnetic_atom": 4.3}]}, "ground_state": {"method": "r²SCAN+U", "program": "dft", "energy_above_hull_meV_per_atom": 151}, "notes_on_the_results": {"notes": ["By their coarse meshes of k-points, the list's energies can be several meV off.", "The magnetic order is undecided, since the lowest states are too close to rank with confidence. One of them has opposed spins and no net moment, and the values are for another.", "This is the lowest state found from 13 collinear starts. The list's distances and energies, per Ni, are from rougher runs with fewer k-points, on the structure relaxed from parallel spins. With the full k-points, and relaxed only where that promised a gain, the best other state lies 0.3 meV per Ni higher. The list leaves out further states, from +2.8 up.", "The electrons with a U may settle in several states, and this is the lowest that a search found in this cell.", "It isn't a half-metal: the minority spin has a gap of 0.37 eV, but the Fermi level lies 0.09 eV above it.", "The crystal comes out as a metal with its U, which suits insulators: a U favours moments, and an order of charges or orbitals that would open a gap can be missed."]}}